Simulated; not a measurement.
{"formula": "YMg2AgAu4", "space_group": "R-3m", "property": "Mössbauer parameters", "of": {"nucleus": "197Au"}, "method": {"name": "r²SCAN", "program": "dft", "known_error": "Those of linear gold(I) were 11 to 38% too small, and those of square-planar gold(III) up to 1.9 mm/s off, most of all where the measured one is near zero."}, "notes": ["Spin–orbit coupling is left out, which can move the gradients at and beside Au. In our tests it moved some heavy elements' by next to nothing, and Bi's in Bi₂Se₃ by over half.", "The line was fitted to shifts from −1.47 to +2.45 mm/s, so one outside that range may be further off."], "values": {"sites": {"Au1": {"isomer_shift_mm_per_s": null, "quadrupole_splitting_mm_per_s": 1.16, "Vzz_1e21_V_per_m2": 10.9, "asymmetry": 0, "Vzz_axis": "along c (along its bonds to Mg and Y)"}, "Au2": {"isomer_shift_mm_per_s": null, "quadrupole_splitting_mm_per_s": -0.55, "Vzz_1e21_V_per_m2": -5.23, "asymmetry": 0, "Vzz_axis": "along c (towards a neighbouring Ag)"}}}, "structure": {"cell": {"a": 4.622, "c": 25.234}, "sites": [["Y", "3a", 0, 0, 0], ["Mg", "6c", 0, 0, 0.2382], ["Ag", "3b", 0, 0, 0.5], ["Au", "6c", 0, 0, 0.1212], ["Au", "6c", 0, 0, 0.3896]], "relaxed_in": "r²SCAN", "starting_structure": "a calculated one from the Alexandria database"}, "ground_state": {"method": "r²SCAN", "program": "dft", "energy_above_hull_meV_per_atom": 93, "magnetic_order": "none"}, "notes_on_the_results": {"notes": ["The parameters are for atoms at rest. Velocities are for the γ ray of 77.3 keV. The splitting has the sign of eQVzz, for the ground level's tabulated quadrupole moment Q of +547 mb (Stone, IAEA, INDC(NDS)-0833, 2021). A site's number counts its element's sites in the structure's order.", "At Au1 the isomer shift comes out as +3.95 mm/s.", "At Au2 the isomer shift comes out as +5.75 mm/s.", "By Löwdin's projections in the DFT code, Au1's d orbitals hold 9.80 electrons, and dxy + dx²−y² − (dxz + dyz)/2 − dz² is +0.02, with z along the axis of Vzz; Au2's d orbitals hold 9.72 electrons, and dxy + dx²−y² − (dxz + dyz)/2 − dz² is −0.01, with z along the axis of Vzz. These counts move charge from anions to cations, so they compare only between sites with like neighbours, and to about 0.03 electron. A positive imbalance makes Vzz more positive, but uneven p orbitals, which aren't counted, often outweigh it.", "The isomer shift is against a source in Pt, from the density at the nucleus by a straight line that is fitted to the measured shifts of 12 sites. It misses those by nearly a fifth of their range, so the shift isn't given as a value."]}, "run_times": {"this_property": ["r²SCAN single point with electric field gradients (8 atoms, 2,916 k-points): 82 s on 4 vCPUs (Intel Xeon).", "r²SCAN single point with electric field gradients on a coarser k-mesh as a check (8 atoms, 1,372 k-points): 66 s on 4 vCPUs (Intel Xeon).", "r²SCAN single point (8 atoms, 578 k-points): 32 s on 4 vCPUs (Intel Xeon).", "Together these used 12 vCPU-minutes."]}}